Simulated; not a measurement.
{"material": "PtPb", "structure_type": "space group P6_3/mmc", "space_group": "P6_3/mmc (194)", "method": "Plane-wave PAW DFT, on a perfect, fully ordered crystal. r²SCAN, PBEsol and RPBE each relaxed it at 0 K within its space group, and searched its primitive cell for a lower electronic or magnetic state. Each keeps its own lattice. The main method is r²SCAN, whose lattice and moments any further method takes, with no such search. Spin–orbit coupling is left out unless it's named. The linearised Boltzmann equation was solved with harmonic phonons and their couplings from density-functional perturbation theory. It leaves out thermal expansion, anharmonicity, defects, and scattering by other electrons or by spins. A mean resistivity is that of the mean conductivity. A mean free path is the Fermi surface's ρλ over the resistivity, unless it's weighted by the current.", "lab_check": "This method missed its lab check. At room temperature the main method differed from the measured phonon-limited resistivities of 10 compounds by a factor of 1.6 on average (7 too low). Studies of one compound can differ by 70%. It differed from 16 less certain values, most of which include defects' resistance, by a factor of 1.9 on average (15 too low).", "conventional_cell_by_method": {"r²SCAN": {"a_A": 4.3225, "c_A": 5.5206}, "PBEsol": {"a_A": 4.2976, "c_A": 5.4781}, "RPBE": {"a_A": 4.435, "c_A": 5.5952}}, "primitive_cell_in_r²SCAN": {"vectors_A": [[4.3225, 0.0, 0.0], [-2.1612, 3.7434, 0.0], [0.0, 0.0, 5.5206]], "fractional_sites": [["Pt", 0.0, 0.0, 0.0], ["Pt", 0.0, 0.0, 0.5], ["Pb", 0.3333, 0.6667, 0.25], ["Pb", 0.6667, 0.3333, 0.75]]}, "by_method": {"r²SCAN": {"resistivity_uohm_cm": {"295 K": {"along a": 13.6, "along c": 28.2, "mean": 16.4}, "373 K": {"along a": 16.9, "along c": 35.2, "mean": 20.5}, "673 K": {"along a": 28.7, "along c": 59.6, "mean": 34.7}}, "at_295_K": {"mean_free_path_nm": {"along a": 6.38, "along c": 5.57}, "current_weighted_mean_free_path_nm": {"along a": 7.24, "along c": 6.87}}, "on_the_0_K_Fermi_surface": {"electron_phonon_coupling": 0.777, "transport_coupling": {"along a": 0.666, "along c": 0.728}, "log_mean_phonon_meV": 7.15, "squared_plasma_energy_eV2": {"along a": 55.4, "along c": 28.6}}}, "PBEsol": {"resistivity_uohm_cm": {"295 K": {"along a": 13.1, "along c": 27.6, "mean": 15.8}, "373 K": {"along a": 16.2, "along c": 34.3, "mean": 19.7}, "673 K": {"along a": 27.4, "along c": 57.7, "mean": 33.2}}, "at_295_K": {"mean_free_path_nm": {"along a": 6.53, "along c": 5.46}, "current_weighted_mean_free_path_nm": {"along a": 7.4, "along c": 6.88}}, "on_the_0_K_Fermi_surface": {"electron_phonon_coupling": 0.773, "transport_coupling": {"along a": 0.647, "along c": 0.723}, "log_mean_phonon_meV": 7.21, "squared_plasma_energy_eV2": {"along a": 54.2, "along c": 28.1}}}, "RPBE": {"resistivity_uohm_cm": {"295 K": {"along a": 18.0, "along c": 34.3, "mean": 21.4}, "373 K": {"along a": 22.7, "along c": 43.3, "mean": 27.0}, "673 K": {"along a": 39.3, "along c": 75.5, "mean": 46.8}}, "at_295_K": {"mean_free_path_nm": {"along a": 5.38, "along c": 4.06}, "current_weighted_mean_free_path_nm": {"along a": 6.07, "along c": 5.43}}, "on_the_0_K_Fermi_surface": {"electron_phonon_coupling": 0.829, "transport_coupling": {"along a": 0.688, "along c": 0.83}, "log_mean_phonon_meV": 6.37, "squared_plasma_energy_eV2": {"along a": 44.2, "along c": 26.8}}}, "r²SCAN with spin–orbit coupling": {"resistivity_uohm_cm": {"295 K": {"along a": 17.2, "along c": 37.1, "mean": 20.9}, "373 K": {"along a": 21.5, "along c": 46.5, "mean": 26.2}, "673 K": {"along a": 36.8, "along c": 79.4, "mean": 44.8}}, "at_295_K": {"mean_free_path_nm": {"along a": 5.21, "along c": 4.77}, "current_weighted_mean_free_path_nm": {"along a": 5.71, "along c": 5.78}}, "on_the_0_K_Fermi_surface": {"electron_phonon_coupling": 0.805, "transport_coupling": {"along a": 0.726, "along c": 0.777}, "log_mean_phonon_meV": 7.06, "squared_plasma_energy_eV2": {"along a": 48.5, "along c": 23.5}}}}, "mean_resistivity_at_295_K": {"range_across_methods_as_percent_of_their_mean": 30.0, "over_copper's_in_the_same_functional": {"r²SCAN": 9.91, "PBEsol": 9.77, "RPBE": 11.5, "r²SCAN with spin–orbit coupling": 12.6}}, "convergence_in_r²SCAN_at_295_K": {"meshes": {"electrons": [16, 16, 12], "phonons": [4, 4, 3], "scattering": [16, 16, 12]}, "compared_with": "only a scattering mesh of half the divisions", "largest_change_of_the_resistivity_along_an_axis_percent": -0.4}, "run_times": ["r²SCAN relaxation of the crystal, with a search for lower electronic states, in the DFT code (4 atoms): 40 s on 32 vCPUs (AMD EPYC).", "PBEsol relaxation of the crystal, with a search for lower electronic states, in the DFT code (4 atoms): 25 s on 32 vCPUs (AMD EPYC).", "RPBE relaxation of the crystal, with a search for lower electronic states, in the DFT code (4 atoms): 18 s on 32 vCPUs (AMD EPYC).", "r²SCAN phonons and phonon-limited resistivity, in the DFT code (4 atoms): 79 s on one H100.", "PBEsol phonons and phonon-limited resistivity, in the DFT code, 2 runs (4 atoms): 583 to 592 s each on 32 vCPUs (Intel Xeon).", "RPBE phonons and phonon-limited resistivity, in the DFT code (4 atoms): 263 s on 32 vCPUs (AMD EPYC).", "r²SCAN with spin–orbit coupling phonons and phonon-limited resistivity, in the DFT code, 2 runs (4 atoms): 2,408 to 5,791 s each on 32 vCPUs (AMD EPYC, AMD EPYC 9755).", "r²SCAN phonons and phonon-limited resistivity, in the DFT code (4 atoms): 849 s on 32 vCPUs (AMD EPYC).", "RPBE phonons and phonon-limited resistivity, in the DFT code (4 atoms): 47 s on one H100."]}